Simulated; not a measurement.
{"material": "amorphous SiO₂/largely crystalline HfO₂ with an oxide layer of 75% Al and 25% Sn", "family": "dipole layers between amorphous silica and largely crystalline hafnia", "design": {"dopant": "Sn", "codopant": "Al", "share": 75}, "added_cations_1e14_per_cm2": {"Al": 5.44, "Sn": 1.81}, "method": "Learned potentials made this structure. NEP89 quenched the two films, and PET-MAD relaxed them, and then, with every mass set to 25 u, melted the middle of the stack at 5000 K, held it at 3200 K for 4.5 ps, cooled it to 1400 K in 9 ps and then to 100 K, and relaxed it. r²SCAN at 500 eV (PAW, Γ point, dipole correction) then relaxed it for up to 12 steps, towards 0.12 eV/Å. Atoms tagged 0 stayed where the potentials put them, and those tagged 2 moved as one body. The undoped stacks' and crystalline oxides' values were calculated beforehand in the DFT code, with the same PAW files. A threshold shift is the vacuum step of a blank, which is the same stack with a layer of HfO₂, less this stack's.", "check_against_measurements": "This method missed its check: for six elements, differences between mean shifts were 0.32 V off, where 0.25 was allowed and predicting no change gives 0.44. That supports a large change's direction, and not its size. The other quantities are unchecked. Measured with Al alone, in other stacks: +40 mV for each 10¹⁴/cm² (Suarez-Segovia et al., IEEE Electron Device Letters), and +0.12 V for 0.56 nm of its oxide (Zheng et al., IEEE Transactions on Electron Devices, 2022). No measured shift was compared for Sn.", "limits": "There is no silicon channel, gate metal or fixed charge, and the layer was put at the interface by hand. The potentials have no explicit long-range electrostatics. PET-MAD's energies favour large dipoles more than r²SCAN's do, so it probably exaggerates differences between layers. The slab's free faces can set its gap. The melt's height is fixed by an assumed volume for each oxide, which the added thickness mostly repeats.", "note": "This is one small glass. Its step scatters from glass to glass by 0.6 to 1.2 V, depending on the layer, so only the mean of many is a prediction. A state's shares are as the DFT code divides it among the atoms, and another division would give other shares.", "zero_of_the_shifts": "The blank only adds HfO₂ to HfO₂, which should shift nothing, yet its vacuum step lies 0.26 ± 0.05 V from that of the stack with no layer, for an unknown cause. So the zero of these shifts is unsure by about that much, and those from the blank were mostly more negative than the measured ones. This layer's mean shift is negative from the blank and positive from the stack with no layer, so the calculation doesn't show which way it moves a threshold.", "threshold_shift_of_all_cells_V": {"mean": -0.05, "standard_error": 0.076, "cells": 117, "mean_from_the_stack_with_no_layer": 0.253}, "r2SCAN": {"vacuum_step_hafnia_less_silica_eV": -1.888, "slab_gap_eV": 2.853, "highest_filled_state_shares": {"Si": 0.01, "O": 0.95, "Hf": 0.0, "Al": 0.04, "Sn": 0.0}, "lowest_empty_state_shares": {"Si": 0.0, "O": 0.53, "Hf": 0.18, "Al": 0.01, "Sn": 0.28}, "threshold_shift_V": 0.11, "largest_force_left_eV_per_angstrom": 0.061, "dopants": {"Al": {"effective_coordination_number": 4.26, "oxygen_bond_angstrom": 1.809, "share_of_its_oxygens_on_Si": 0.33, "share_of_its_oxygens_on_Hf": 0.71}, "Sn": {"effective_coordination_number": 4.76, "oxygen_bond_angstrom": 2.026, "share_of_its_oxygens_on_Si": 0.2, "share_of_its_oxygens_on_Hf": 0.8}}, "Si_O_Si_bridges": 43, "oxygens_on_one_Si": 11, "O_O_bonds": 0}, "structure_from_the_learned_potentials": {"cell_angstrom": [10.5, 10.5, 29.0], "elements": "Si O O Si O O O O O O O O O O Si O O O O Si O Si O Si O O O Si O O Si O Si Si O O O O O Si O O Si Si Si Si Si O O O O O O Si Si O O O Si Si Si Si O O O O O O Si Si O O O O O Hf O O Hf Hf O O O Hf Hf O Hf O Hf O O Hf O O O O O O O O O O Hf Hf O Hf O Hf Hf Hf O O Hf O O O O O O O O Hf O O O O O O Hf O O Hf O Hf Hf O Hf O Hf Hf Hf O O O O O Al O O Al O Sn Al O O Sn Al O O O Al O O O Al", "tags": "011000001100101101111111010100100110011011101011111001101100001100000110122221121212221222111222221221211121111121112211121121211222111122212122111111111111111111111", "positions_angstrom": [[5.218, 5.362, 8.147], [2.414, 6.207, 11.332], [8.132, 3.864, 9.383], [4.324, 3.213, 6.258], [1.137, 1.319, 6.074], [6.629, 0.207, 6.276], [0.399, 10.289, 8.228], [4.559, 6.758, 7.588], [1.356, 5.122, 9.462], [2.51, 1.153, 12.25], [2.836, 3.386, 5.616], [2.194, 7.564, 6.804], [0.754, 7.929, 10.013], [7.838, 1.337, 8.394], [1.86, 3.563, 9.452], [9.676, 5.698, 10.438], [4.456, 1.588, 6.387], [8.85, 9.169, 9.587], [7.746, 6.693, 9.208], [9.152, 2.979, 15.056], [5.25, 5.272, 9.743], [4.738, 9.547, 9.515], [4.203, 10.214, 10.861], [7.178, 0.957, 15.064], [0.028, 6.51, 5.656], [7.155, 1.626, 18.987], [10.154, 7.907, 7.809], [0.882, 6.328, 10.584], [5.563, 3.87, 5.382], [4.366, 4.037, 7.681], [1.163, 2.059, 12.04], [4.326, 9.26, 6.436], [7.028, 4.199, 6.084], [8.719, 5.365, 9.113], [0.18, 6.703, 12.172], [3.38, 8.829, 8.8], [7.637, 2.713, 6.292], [6.116, 8.675, 9.81], [4.227, 9.826, 13.43], [1.472, 2.885, 6.353], [4.496, 6.857, 12.887], [7.683, 0.652, 13.479], [7.654, 8.115, 10.061], [0.607, 7.782, 6.486], [3.414, 5.691, 12.462], [0.201, 0.11, 6.607], [8.777, 1.518, 12.514], [4.435, 4.448, 12.027], [0.169, 2.982, 15.726], [8.991, 2.836, 13.453], [8.028, 7.858, 11.61], [1.792, 2.91, 7.944], [9.182, 0.542, 6.295], [4.795, 3.885, 10.498], [7.499, 2.397, 9.698], [9.522, 5.233, 7.705], [5.934, 2.754, 10.16], [3.376, 3.347, 9.987], [10.381, 8.952, 9.041], [7.81, 1.194, 6.792], [5.103, 0.162, 6.828], [3.623, 8.076, 7.375], [1.008, 2.673, 10.527], [8.118, 1.741, 11.054], [5.194, 0.178, 8.436], [0.514, 9.245, 5.772], [6.644, 5.122, 7.379], [0.252, 3.848, 5.88], [9.777, 5.136, 6.118], [3.275, 10.223, 12.19], [1.234, 3.237, 13.124], [8.309, 4.967, 5.396], [1.981, 2.116, 18.215], [5.506, 8.482, 21.793], [5.508, 5.763, 21.609], [2.01, 7.017, 23.19], [2.009, 5.764, 21.609], [9.553, 5.056, 17.688], [8.101, 8.621, 14.454], [5.504, 1.762, 23.182], [7.208, 4.818, 19.878], [3.755, 0.469, 23.547], [9.196, 9.648, 18.085], [7.256, 9.6, 22.079], [0.257, 4.354, 22.096], [2.004, 3.237, 21.8], [9.047, 5.781, 19.508], [7.253, 2.909, 23.616], [9.003, 1.762, 23.185], [9.006, 3.24, 21.804], [0.314, 4.643, 19.961], [8.826, 0.66, 19.461], [8.41, 4.379, 15.37], [7.256, 8.164, 23.612], [2.0, 0.513, 21.595], [9.01, 5.768, 21.615], [9.003, 0.515, 21.596], [2.008, 8.484, 21.792], [1.193, 8.057, 14.921], [0.254, 2.908, 23.618], [5.505, 0.511, 21.595], [6.392, 7.743, 14.004], [3.756, 4.352, 22.089], [2.201, 0.542, 19.45], [2.406, 7.004, 17.542], [9.407, 5.973, 15.789], [3.758, 8.165, 23.611], [1.946, 5.997, 19.423], [0.41, 3.426, 17.803], [2.416, 6.752, 15.574], [8.039, 7.348, 19.105], [5.662, 7.169, 18.052], [5.507, 7.016, 23.191], [5.458, 9.741, 17.909], [9.641, 9.486, 13.608], [3.743, 4.488, 19.991], [7.253, 0.467, 23.552], [3.76, 5.72, 23.564], [4.005, 1.795, 19.427], [8.408, 1.747, 15.789], [7.213, 9.732, 19.931], [3.757, 9.6, 22.075], [4.867, 4.046, 17.756], [3.77, 9.746, 19.887], [7.257, 5.72, 23.569], [9.018, 6.82, 13.992], [9.007, 8.486, 21.801], [0.292, 7.25, 19.244], [7.29, 8.631, 17.879], [5.507, 3.236, 21.797], [0.264, 5.721, 23.572], [2.003, 1.762, 23.183], [2.106, 4.524, 18.072], [4.967, 3.574, 15.772], [5.597, 0.563, 19.465], [3.736, 7.028, 19.673], [0.258, 9.602, 22.077], [0.252, 0.467, 23.552], [9.009, 7.019, 23.197], [3.871, 8.364, 18.15], [7.256, 4.354, 22.094], [3.066, 3.398, 15.533], [3.754, 2.91, 23.612], [0.261, 8.165, 23.611], [5.864, 1.858, 15.236], [2.126, 9.084, 12.074], [3.407, 3.311, 18.616], [7.383, 5.379, 12.405], [10.333, 1.094, 12.226], [0.262, 8.919, 18.649], [0.31, 10.101, 19.996], [5.396, 5.624, 19.367], [6.13, 6.0, 13.386], [0.811, 5.373, 15.544], [9.924, 2.144, 18.857], [0.63, 8.42, 13.07], [4.719, 8.304, 14.057], [1.908, 9.514, 18.117], [5.561, 5.068, 14.757], [7.16, 9.962, 15.722], [8.811, 6.341, 12.147], [8.354, 7.687, 16.318], [2.653, 5.43, 13.891], [4.024, 7.967, 15.648], [1.645, 3.943, 14.645]]}, "structure_after_r2SCAN": {"cell_angstrom": [10.5, 10.5, 29.0], "elements": "Si O O Si O O O O O O O O O O Si O O O O Si O Si O Si O O O Si O O Si O Si Si O O O O O Si O O Si Si Si Si Si O O O O O O Si Si O O O Si Si Si Si O O O O O O Si Si O O O O O Hf O O Hf Hf O O O Hf Hf O Hf O Hf O O Hf O O O O O O O O O O Hf Hf O Hf O Hf Hf Hf O O Hf O O O O O O O O Hf O O O O O O Hf O O Hf O Hf Hf O Hf O Hf Hf Hf O O O O O Al O O Al O Sn Al O O Sn Al O O O Al O O O Al", "tags": "011000001100101101111111010100100110011011101011111001101100001100000110122221121212221222111222221221211121111121112211121121211222111122212122111111111111111111111", "positions_angstrom": [[5.218, 5.362, 8.147], [2.522, 6.236, 11.183], [8.13, 3.867, 9.37], [4.324, 3.213, 6.258], [1.137, 1.319, 6.074], [6.629, 0.207, 6.276], [0.399, 10.289, 8.228], [4.559, 6.758, 7.588], [1.362, 5.093, 9.424], [2.562, 1.115, 12.222], [2.836, 3.386, 5.616], [2.194, 7.564, 6.804], [0.761, 7.949, 10.029], [7.838, 1.337, 8.394], [1.889, 3.546, 9.431], [9.695, 5.709, 10.372], [4.456, 1.588, 6.387], [8.85, 9.183, 9.566], [7.746, 6.702, 9.198], [9.257, 2.912, 14.937], [5.284, 5.269, 9.733], [4.757, 9.538, 9.499], [4.298, 10.255, 10.841], [7.322, 0.866, 14.924], [0.028, 6.51, 5.656], [7.382, 1.624, 18.686], [10.154, 7.907, 7.809], [0.935, 6.305, 10.517], [5.563, 3.87, 5.382], [4.366, 4.037, 7.681], [1.22, 2.005, 11.957], [4.326, 9.26, 6.436], [7.028, 4.199, 6.084], [8.702, 5.366, 9.088], [0.298, 6.578, 12.109], [3.38, 8.829, 8.8], [7.637, 2.713, 6.292], [6.13, 8.661, 9.804], [4.376, 9.885, 13.414], [1.472, 2.885, 6.353], [4.538, 6.888, 12.793], [7.837, 0.5, 13.354], [7.67, 8.124, 10.046], [0.607, 7.782, 6.486], [3.488, 5.708, 12.332], [0.201, 0.11, 6.607], [8.865, 1.444, 12.401], [4.52, 4.456, 11.982], [0.285, 2.933, 15.569], [9.038, 2.757, 13.341], [8.106, 7.87, 11.592], [1.792, 2.91, 7.944], [9.182, 0.542, 6.295], [4.839, 3.871, 10.465], [7.514, 2.393, 9.666], [9.522, 5.233, 7.705], [5.953, 2.73, 10.133], [3.398, 3.361, 9.992], [10.381, 8.952, 9.041], [7.81, 1.194, 6.792], [5.103, 0.162, 6.828], [3.623, 8.076, 7.375], [1.043, 2.611, 10.455], [8.154, 1.703, 10.987], [5.194, 0.178, 8.436], [0.514, 9.245, 5.772], [6.644, 5.122, 7.379], [0.252, 3.848, 5.88], [9.777, 5.136, 6.118], [3.398, 10.231, 12.178], [1.266, 3.21, 13.001], [8.309, 4.967, 5.396], [2.178, 2.149, 17.99], [5.742, 8.506, 21.5], [5.744, 5.786, 21.315], [2.246, 7.041, 22.897], [2.245, 5.787, 21.315], [9.698, 5.044, 17.469], [8.238, 8.58, 14.187], [5.74, 1.786, 22.889], [7.421, 4.837, 19.593], [3.991, 0.492, 23.253], [9.43, 9.652, 17.792], [7.492, 9.623, 21.786], [0.493, 4.378, 21.803], [2.24, 3.261, 21.507], [9.256, 5.838, 19.248], [7.489, 2.933, 23.323], [9.239, 1.786, 22.891], [9.242, 3.264, 21.51], [0.55, 4.646, 19.664], [9.051, 0.653, 19.164], [8.505, 4.308, 15.24], [7.492, 8.187, 23.319], [2.236, 0.537, 21.302], [9.246, 5.792, 21.321], [9.239, 0.539, 21.302], [2.244, 8.508, 21.499], [1.37, 7.958, 14.777], [0.49, 2.932, 23.324], [5.741, 0.535, 21.301], [6.479, 7.703, 13.878], [3.992, 4.376, 21.796], [2.425, 0.542, 19.159], [2.536, 7.028, 17.345], [9.523, 5.918, 15.593], [3.994, 8.189, 23.318], [2.174, 6.018, 19.156], [0.606, 3.471, 17.628], [2.585, 6.657, 15.418], [8.253, 7.381, 18.84], [5.901, 7.159, 17.746], [5.743, 7.039, 22.898], [5.656, 9.744, 17.628], [9.858, 9.397, 13.455], [3.974, 4.487, 19.706], [7.489, 0.491, 23.258], [3.996, 5.744, 23.27], [4.245, 1.798, 19.094], [8.549, 1.649, 15.656], [7.438, 9.747, 19.646], [3.993, 9.624, 21.782], [5.08, 4.055, 17.472], [3.994, 9.76, 19.609], [7.493, 5.744, 23.276], [9.085, 6.731, 13.805], [9.243, 8.51, 21.508], [0.499, 7.268, 19.002], [7.494, 8.639, 17.586], [5.743, 3.26, 21.504], [0.5, 5.745, 23.279], [2.239, 1.786, 22.89], [2.34, 4.554, 17.794], [5.112, 3.515, 15.526], [5.824, 0.567, 19.168], [3.993, 7.021, 19.366], [0.494, 9.626, 21.784], [0.488, 0.491, 23.259], [9.245, 7.042, 22.904], [4.086, 8.368, 17.828], [7.492, 4.378, 21.801], [3.203, 3.353, 15.338], [3.99, 2.933, 23.319], [0.497, 8.188, 23.317], [6.017, 1.782, 15.041], [2.354, 9.002, 12.052], [3.616, 3.318, 18.331], [7.406, 5.361, 12.215], [10.409, 1.022, 12.11], [0.49, 8.919, 18.347], [0.544, 10.09, 19.704], [5.618, 5.621, 19.057], [6.186, 6.0, 13.219], [0.94, 5.318, 15.414], [10.154, 2.159, 18.67], [0.813, 8.307, 12.927], [4.84, 8.322, 13.961], [2.134, 9.535, 17.826], [5.633, 5.069, 14.587], [7.314, 9.866, 15.556], [8.869, 6.281, 12.019], [8.557, 7.667, 16.073], [2.714, 5.38, 13.725], [4.164, 7.956, 15.554], [1.742, 3.89, 14.503]]}, "run_times": ["melt and quench of 2 cells with the learned potential PET-MAD, 64 runs (165 atoms): 2,051 to 6,573 s each on 4 vCPUs (AMD EPYC, Intel Xeon).", "r²SCAN relaxation, 127 runs (165 atoms): 98 to 1,062 s each on 16 vCPUs (AMD EPYC, Intel Xeon).", "HSE06 single point, 3 runs (165 atoms): 389 to 684 s each on 16 vCPUs (AMD EPYC)."]}